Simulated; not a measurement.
{"formula": "C17H17ClIN3O", "space_group": "Cc", "property": "refractive index and optical absorption", "method": {"name": "r²SCAN+rVV10 by independent particles, moved to HSE06's gap, without excitons, local fields, phonons or spin–orbit coupling", "program": "dft", "known_error": "In our tests on three crystals of molecules or rare-gas atoms the refractive index was 6 to 9% too high, partly because their relaxed cells are denser than the measured ones."}, "notes": ["Local fields, which are strong in a molecule or a molecular ion, would lower the index most along its bonds, and can halve the birefringence, though they hardly changed a carbonate's. If p, d or f levels of I form a band edge, spin–orbit coupling mixes them, which can brighten a weak or forbidden transition, though not one that parity forbids.", "The onsets rest on HSE06's gap, which is too narrow in such crystals, and leave out excitons, which lower a real edge and so take back much of that error, or reverse it. In our two tests, that gap lay 0.3 and 0.4 eV above the measured edge of absorption.", "Coordinates of k are in the reciprocal axes of the conventional cell.", "The remaining notes are on the crystal's structure and ground state.", "In a crystal of molecules, the gap in r²SCAN+rVV10 was typically 35 to 45% narrower than by G₀W₀ in our tests.", "With spin–orbit coupling a gap in r²SCAN+rVV10 is usually too narrow, so it needn't be nearer the real one than the gap without."], "caution": "Some of these results are doubtful; see the notes after them.", "structure": {"cell": {"a": 11.208, "b": 18.67, "c": 9.362, "beta": 115.14}, "sites": [["C", "4a", 0.0236, 0.0182, 0.0144], ["C", "4a", -0.0042, 0.4213, 0.2898], ["C", "4a", 0.1035, 0.1342, 0.9802], ["C", "4a", 0.1148, 0.0601, 0.9875], ["C", "4a", 0.1231, 0.171, 0.4941], ["C", "4a", 0.16, 0.4576, 0.1843], ["C", "4a", 0.1713, 0.1768, 0.6569], ["C", "4a", 0.1941, 0.1362, 0.4238], ["C", "4a", 0.2428, 0.4187, 0.1403], ["C", "4a", 0.2839, 0.2874, 0.1335], ["C", "4a", 0.2924, 0.1463, 0.751], ["C", "4a", 0.3407, 0.4413, 0.0822], ["C", "4a", 0.3157, 0.1065, 0.5196], ["C", "4a", 0.3653, 0.1111, 0.6834], ["C", "4a", 0.4089, 0.3736, 0.528], ["C", "4a", 0.4213, 0.448, 0.5357], ["C", "4a", 0.5, 0.3327, 0.5], ["H", "4a", 0.0339, 0.0395, 0.5187], ["H", "4a", 0.0316, 0.3992, 0.4089], ["H", "4a", 0.1766, 0.1657, 0.9621], ["H", "4a", 0.1957, 0.0343, 0.9733], ["H", "4a", 0.1418, 0.4856, 0.6869], ["H", "4a", 0.116, 0.2068, 0.7077], ["H", "4a", 0.1552, 0.1322, 0.2966], ["H", "4a", 0.2621, 0.2412, 0.1885], ["H", "4a", 0.2453, 0.2808, 0.0057], ["H", "4a", 0.3211, 0.4148, 0.9695], ["H", "4a", 0.3291, 0.3491, 0.5468], ["H", "4a", 0.3329, 0.1507, 0.8787], ["H", "4a", 0.3899, 0.2957, 0.1842], ["H", "4a", 0.3722, 0.0809, 0.464], ["H", "4a", 0.4402, 0.4266, 0.169], ["H", "4a", 0.4911, 0.2747, 0.4957], ["H", "4a", 0.4902, 0.0202, 0.7963], ["O", "4a", 0.3274, 0.4835, 0.5647], ["N", "4a", 0.0961, 0.4082, 0.2314], ["N", "4a", 0.1319, 0.3421, 0.2198], ["N", "4a", 0.2213, 0.3496, 0.1646], ["I", "4a", 0.0168, 0.3654, 0.7341], ["Cl", "4a", -0.0298, 0.2081, 0.3778]], "relaxed_in": "r²SCAN+rVV10", "starting_structure": "a measured one from the Crystallography Open Database"}, "values": {"refractive_index_at_long_wavelengths": 1.75, "electronic_permittivity": 3.07, "refractive_index_at_589_nm": 1.79, "refractive_index_at_589_nm_by_polarisation": {"at 35° from c": 1.71, "along b": 1.8, "at 10° from a": 1.87}, "birefringence_at_long_wavelengths": 0.143, "birefringence_at_589_nm": 0.157, "abbe_number": 23, "onset_of_direct_absorption_at_1_per_μm_eV": 3.63, "onset_above_band_gap_eV": 0.02, "onset_of_direct_absorption_at_10_per_μm_eV": 4.61, "direct_absorption_at_589_nm_per_μm": 0, "efficiency_of_an_ideal_solar_cell_0.5_μm_thick_by_direct_absorption_percent": 0.6}, "ground_state": {"method": "r²SCAN+rVV10", "program": "dft", "energy_above_hull_meV_per_atom": 277, "magnetic_order": "none"}, "notes_on_the_results": {"notes": ["Every transition is moved up by 0.84 eV, which makes the least direct gap 3.63 eV, as in HSE06. That is also its band gap, to within 0.02 eV.", "The transition across r²SCAN+rVV10's least direct gap, at the zone-boundary point k = (0, 1, 0), is forbidden or nearly so: its Kane energy 2|p|²/m is under 0.01 eV. The first transition at that point whose mean Kane energy is 1 eV or more lies 1.65 eV higher.", "The polarisations' onsets lie close together: their spread, from where one reaches 1 per μm to where all do, is 0.08 eV.", "Up to 11 eV, the mean ε₂, smoothed by 0.1 eV, has 7 peaks, of which the lowest in energy and the most prominent are 0.37 at 3.7 eV, 4.9 at 6.0 eV, 3.3 at 6.7 eV and 2.6 at 7.6 eV.", "Spin–orbit coupling, which is left out, narrows the least direct gap by 0.26 eV, and may move the onsets by as much.", "The remaining notes are on the crystal's structure and ground state.", "The crystal's relaxation moved far from the starting structure.", "Its volume ends 6% smaller than in the measured structure from which it began. The calculation leaves out thermal and zero-point expansion."]}, "run_times": {"this_property": ["HSE06 single point with band energies (80 atoms, 12 k-points, bands at 4 k-points): 97 s on 32 vCPUs (Intel Xeon).", "r²SCAN+rVV10 single point with independent-particle optics (80 atoms, 3×3×3 k-mesh, 335 bands, k·p interpolation between the k-points): 92 s on 16 vCPUs (Intel Xeon).", "r²SCAN+rVV10 single point with independent-particle optics (80 atoms, 3×3×3 k-mesh, 1 k-point for the optics, 115 empty bands): 41 s on 16 vCPUs (AMD EPYC).", "Together these used 87 vCPU-minutes."]}}